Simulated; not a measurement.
{"formula": "BaCa2Au9", "space_group": "R-3m", "property": "Mössbauer parameters", "of": {"nucleus": "197Au"}, "method": {"name": "r²SCAN", "program": "dft", "known_error": "Those of linear gold(I) were 11 to 38% too small, and those of square-planar gold(III) up to 1.9 mm/s off, most of all where the measured one is near zero."}, "notes": ["Spin–orbit coupling is left out, which can move the gradients at and beside Au. In our tests it moved some heavy elements' by next to nothing, and Bi's in Bi₂Se₃ by over half.", "The line was fitted to shifts from −1.47 to +2.45 mm/s, so one outside that range may be further off."], "values": {"sites": {"Au1": {"isomer_shift_mm_per_s": null, "quadrupole_splitting_mm_per_s": -2.31, "Vzz_1e21_V_per_m2": -21.8, "asymmetry": 0, "Vzz_axis": "along c"}, "Au2": {"isomer_shift_mm_per_s": null, "quadrupole_splitting_mm_per_s": -2.65, "Vzz_1e21_V_per_m2": -24.9, "asymmetry": 0, "Vzz_axis": "along c"}, "Au3": {"isomer_shift_mm_per_s": null, "quadrupole_splitting_mm_per_s": -2.27, "Vzz_1e21_V_per_m2": -19.4, "asymmetry": 0.8, "Vzz_axis": "at 40° to its shortest bond (to Au)"}}}, "structure": {"cell": {"a": 5.707, "c": 27.666}, "sites": [["Ba", "3a", 0, 0, 0], ["Ca", "6c", 0, 0, 0.1443], ["Au", "3b", 0, 0, 0.5], ["Au", "6c", 0, 0, 0.3329], ["Au", "18h", 0.1646, 0.8354, 0.2471]], "relaxed_in": "r²SCAN", "starting_structure": "a calculated one from the Alexandria database"}, "ground_state": {"method": "r²SCAN", "program": "dft", "energy_above_hull_meV_per_atom": 39, "magnetic_order": "none"}, "notes_on_the_results": {"notes": ["The parameters are for atoms at rest. Velocities are for the γ ray of 77.3 keV. The splitting has the sign of eQVzz, for the ground level's tabulated quadrupole moment Q of +547 mb (Stone, IAEA, INDC(NDS)-0833, 2021). A site's number counts its element's sites in the structure's order.", "At Au1 the isomer shift comes out as +2.16 mm/s.", "At Au2 the isomer shift comes out as +3.06 mm/s.", "At Au3 the isomer shift comes out as +1.98 mm/s.", "By Löwdin's projections in the DFT code, Au1's d orbitals hold 9.70 electrons, and dxy + dx²−y² − (dxz + dyz)/2 − dz² is +0.01, with z along the axis of Vzz; Au2's d orbitals hold 9.74 electrons, and dxy + dx²−y² − (dxz + dyz)/2 − dz² is +0.02, with z along the axis of Vzz; Au3's d orbitals hold 9.72 electrons, and dxy + dx²−y² − (dxz + dyz)/2 − dz² is +0.02, with z along the axis of Vzz. These counts move charge from anions to cations, so they compare only between sites with like neighbours, and to about 0.03 electron. A positive imbalance makes Vzz more positive, but uneven p orbitals, which aren't counted, often outweigh it.", "The isomer shift is against a source in Pt, from the density at the nucleus by a straight line that is fitted to the measured shifts of 12 sites. It misses those by nearly a fifth of their range, so the shift isn't given as a value."]}, "run_times": {"this_property": ["r²SCAN single point with electric field gradients (12 atoms, 864 k-points): 2.2 min on 4 vCPUs (Intel Xeon).", "r²SCAN single point with electric field gradients on a coarser k-mesh as a check (12 atoms, 392 k-points): 49 s on 4 vCPUs (Intel Xeon).", "r²SCAN single point (12 atoms, 392 k-points): 31 s on 4 vCPUs (AMD EPYC).", "Together these used 14 vCPU-minutes."]}}